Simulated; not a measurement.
{"formula": "RhPt2", "space_group": "Immm", "property": "orbital make-up of the electronic states", "method": {"name": "r²SCAN, with Löwdin's projections of the states", "program": "our DFT code", "known_error": "In our tests on 61 crystals, our DFT code and VASP agreed within 0.05 eV on a centre and 1 point on a share nine times in ten, but another choice of orbitals often changes a share by 10 to 60% of itself, and typically moves a centre by 0.1 eV, or by 0.3 for an early metal's d and 0.7 for a metal's p."}, "notes": ["Our DFT code projects the states on free atoms' orbitals, made orthogonal by Löwdin's method, and our own script averages over energy, so counts and shares are approximate.", "A shell's centre is the mean energy of the middle 80% of its filled states, over all its element's atoms, and its marks are the means around their 10% and 90% points. Its count includes its share of the bonds, so a formally empty shell has one too.", "Energies are from the Fermi level, and states are counted down to −12 eV. A shell may have gaps between its marks, so its centre is a mean and needn't be a level. Weight in a distant band can pull a mark far out, and the centre too.", "Densities of states are of both spins, and are converged to about 5%, except beside narrow peaks and in dips. Those at the Fermi level are averaged over about 0.1 eV, so beside a steep edge they take in its tail.", "The rest of the states lies in shells that aren't named, such as most elements' outer s, or in no orbital, as between the atoms. Most metals' empty p shells aren't projected on, so their neighbours' counts and shares take in part of that weight.", "These states are calculated without spin–orbit coupling, which would split Pt 5d.", "The remaining notes are on the crystal's structure and ground state.", "The magnetic orders were compared without spin–orbit coupling, which is strong on Rh, and can change which is lowest.", "r²SCAN can give a metal moments that are too large, or that the real one lacks, and can choose the wrong order."], "values": {"filled_shells": {"Rh 4d": {"electrons_per_atom": 8.1, "centre_eV": -2.81, "lower_mark_eV": -5.8, "upper_mark_eV": -0.5}, "Pt 5d": {"electrons_per_atom": 8.9, "centre_eV": -3.57, "lower_mark_eV": -6.1, "upper_mark_eV": -0.8}}, "states_at_the_fermi_level_per_eV_per_atom": 1.1, "mean_states_per_eV_per_atom_in_ranges_from_the_fermi_level": {"−1.5 to 0 eV": 1.28, "−0.3 to 0 eV": 1.35, "0 to 0.3 eV": 1.08, "0 to 1.5 eV": 0.74}, "shares_at_the_fermi_level_percent": {"Pt 5d": 53, "Rh 4d": 43, "the rest": 5}, "states_at_the_fermi_level_per_eV_per_atom_of_its_element": {"Rh 4d": 1.41, "Pt 5d": 0.87}}, "structure": {"cell": {"a": 2.757, "b": 3.919, "c": 8.287}, "sites": [["Rh", "2a", 0, 0, 0], ["Pt", "4i", 0, 0, 0.3351]], "relaxed_in": "r²SCAN", "starting_structure": "a calculated one from the Alexandria database"}, "ground_state": {"method": "r²SCAN", "program": "our DFT code", "energy_above_hull_meV_per_atom": 0, "magnetic_order": "ferromagnetic"}, "notes_on_the_results": {"notes": ["Within 1.5 eV of the Fermi level the density of states, per eV and atom and averaged over about 0.1 eV, is highest (1.50) at −0.30 eV. Within 1.5 eV of the Fermi level it is lowest (0.26) at the upper end of that range."]}, "run_times": {"this_property": ["Our DFT code, r²SCAN single point with density of states, 2 runs (3 atoms, 25×25×25 k-mesh for the density of states, spin-polarised): 28 s (13×13×13 k-mesh) and 60 s (20×20×20 k-mesh) on 16 vCPUs (AMD EPYC)."]}}